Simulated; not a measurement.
{"material": "amorphous La₀.₈Ti₀.₂O₁.₆ on GaN", "family": "amorphous insulators on GaN and silicon carbide", "design": {"channel": "GaN", "host": "La", "guest": "Ti", "share": 0.2, "nitrogen": 0}, "what": "one cell of amorphous La₀.₈Ti₀.₂O₁.₆", "formula": "La28Ti7O56", "method": "Quenched from the melt with the learned potential PET-MAD, which also gave the vibrations, and relaxed with its cell in r²SCAN (our DFT code). The gap with vibrations is from one snapshot, so its difference from the gap at rest is noisy. A gap is at Γ. It passes over one filled level for every 20 anions, and up to as many empty ones that are spread over fewer than ten atoms. The optical permittivity is from r²SCAN in VASP.", "check_against_measurements": {"summary": "Barriers for holes were compared with 18 photoemission values from three groups, mostly of simple oxides on GaN. A change of insulator within one group's values was 0.63 eV off, against 1.03 eV for predicting no change, but among the metal oxides alone it was hardly better than predicting no change. Barriers for electrons failed the same check (1.6 eV off, no better than no change), and oxynitrides, the interface's own dipole and the other properties are unchecked.", "properties": {"barrier for holes": {"bar": "missed, with an error in a change of 0.63 eV, where 0.5 was allowed and predicting no change gives 1.03", "least_change_taken_as_resolved": "0.65 eV"}}, "failed": {"barrier for electrons": "an error in a change of 1.63 eV, against a bar of 0.50 and 1.60 for predicting no change"}}, "known_limit": "Against 12 measured cases on GaN and SiC, ten of this method's conduction edges were within about 0.8 eV, as often high as low. MgO's was about 3 eV too low, and that of an oxide of Al and Ti 1.5 eV too high. So a change in the barrier for electrons between insulators was no better than predicting none.", "caveats": ["By our own rule, a cell is partly crystallised if its cations' strongest Bragg peak is over half a perfect crystal's. Glassy ones have 0.15 to 0.4 of it, and some lie between.", "The hybrid's gaps of these glasses can miss those of real films by about 2 eV either way. Silica's is 9.9 eV against a measured 8.9 (Afanas'ev and Stesmans, 2000), and MgO's barriers on GaN are 2.3 eV for holes and 0.1 for electrons, against a measured 1.2 and 2.8 (Supardan and colleagues, 2019)."], "quench_ps": 13.8, "partly_crystallised": false, "density_g_cm3": 5.655, "optical_permittivity_zz": 4.155, "gap_ev": {"r2scan": 3.886, "hse06": 4.952, "dielectric_dependent_pbe0": 5.619, "dielectric_dependent_pbe0_with_vibrations": 5.524}, "cations": {"La": {"anions_around": 6.821, "median_bond_angstrom": 2.491}, "Ti": {"anions_around": 4.429, "median_bond_angstrom": 1.838}}, "largest_force_left_ev_angstrom": 0.053, "structure_from_learned_potential": {"lattice_angstrom": [[11.421, 0.0, 0.0], [0.0, 11.421, 0.0], [0.0, 0.0, 11.421]], "sites_fractional": [["La", 0.3453, 0.6309, 0.4306], ["O", 0.5235, 0.3506, 0.0039], ["O", 0.123, 0.2443, 0.0971], ["La", 0.1635, 0.144, 0.7397], ["Ti", 0.4292, 0.04, 0.6991], ["O", 0.53, 0.0734, 0.5819], ["La", 0.3674, 0.9762, 0.97], ["O", 0.3801, 0.4806, 0.8114], ["O", 0.3973, 0.8129, 0.3298], ["O", 0.7965, 0.5749, 0.3018], ["O", 0.2577, 0.2566, 0.5751], ["La", 0.674, 0.1987, 0.4835], ["O", 0.9451, 0.4087, 0.712], ["O", 0.6562, 0.1539, 0.0805], ["Ti", 0.818, 0.848, 0.4129], ["La", 0.0325, 0.9425, 0.9587], ["O", 0.4923, 0.5622, 0.5688], ["La", 0.7243, 0.0202, 0.1995], ["La", 0.1911, 0.8379, 0.6696], ["O", 0.5988, 0.358, 0.7423], ["O", 0.5879, 0.9062, 0.0454], ["La", 0.3446, 0.153, 0.435], ["O", 0.6824, 0.7419, 0.8486], ["O", 0.1951, 0.0579, 0.3122], ["O", 0.9793, 0.8662, 0.7664], ["O", 0.6767, 0.376, 0.2419], ["O", 0.083, 0.7652, 0.0875], ["La", 0.6465, 0.206, 0.8797], ["La", 0.997, 0.0839, 0.3931], ["La", 0.1611, 0.4274, 0.2227], ["La", 0.6011, 0.5103, 0.9077], ["Ti", 0.2219, 0.1457, 0.1644], ["O", 0.2967, 0.018, 0.6127], ["O", 0.5466, 0.593, 0.3104], ["La", 0.1804, 0.5326, 0.7615], ["O", 0.0235, 0.1342, 0.5864], ["O", 0.1607, 0.3318, 0.8144], ["La", 0.518, 0.2532, 0.195], ["La", 0.683, 0.5837, 0.503], ["La", 0.5282, 0.8931, 0.4599], ["O", 0.362, 0.1522, 0.0736], ["O", 0.6962, 0.598, 0.0835], ["O", 0.9896, 0.1213, 0.8567], ["La", 0.8766, 0.6811, 0.7604], ["O", 0.2688, 0.712, 0.8025], ["O", 0.1996, 0.464, 0.0208], ["O", 0.7847, 0.3602, 0.8809], ["O", 0.0551, 0.654, 0.6431], ["La", 0.4863, 0.7117, 0.7236], ["La", 0.8753, 0.3737, 0.3113], ["O", 0.4653, 0.9143, 0.7865], ["O", 0.5686, 0.0791, 0.3204], ["O", 0.373, 0.7802, 0.5768], ["O", 0.3043, 0.268, 0.2607], ["O", 0.2052, 0.9662, 0.8412], ["O", 0.7348, 0.5422, 0.7037], ["La", 0.9834, 0.3612, 0.9381], ["Ti", 0.0284, 0.6585, 0.4859], ["La", 0.914, 0.6531, 0.1005], ["La", 0.3272, 0.327, 0.9455], ["O", 0.8232, 0.1673, 0.3238], ["O", 0.0515, 0.2816, 0.3661], ["O", 0.6845, 0.8378, 0.3234], ["O", 0.3404, 0.8265, 0.0961], ["O", 0.7647, 0.2111, 0.6824], ["O", 0.7219, 0.0053, 0.8465], ["O", 0.2407, 0.4997, 0.5703], ["O", 0.4015, 0.1584, 0.8046], ["O", 0.8345, 0.8555, 0.021], ["O", 0.1819, 0.0033, 0.09], ["La", 0.5153, 0.7503, 0.1618], ["La", 0.4289, 0.3811, 0.6322], ["La", 0.0809, 0.3582, 0.5499], ["Ti", 0.7851, 0.3798, 0.6997], ["O", 0.9692, 0.5851, 0.9118], ["O", 0.1414, 0.7592, 0.4433], ["O", 0.7775, 0.3856, 0.5207], ["O", 0.4975, 0.2903, 0.4488], ["O", 0.8088, 0.9806, 0.4992], ["O", 0.8752, 0.7176, 0.4982], ["La", 0.1989, 0.8465, 0.2442], ["La", 0.2628, 0.6547, 0.0133], ["O", 0.9248, 0.8945, 0.3078], ["La", 0.8692, 0.0373, 0.7021], ["O", 0.2556, 0.6108, 0.2352], ["Ti", 0.7003, 0.8748, 0.9344], ["Ti", 0.6672, 0.5326, 0.2252], ["O", 0.6326, 0.7693, 0.5728], ["O", 0.0323, 0.5195, 0.4107], ["O", 0.9651, 0.4525, 0.1403], ["O", 0.4651, 0.6374, 0.9983]]}, "structure_after_r2scan": {"lattice_angstrom": [[11.235, -0.094, 0.183], [-0.094, 11.874, 0.023], [0.183, 0.023, 11.274]], "sites_fractional": [["La", 0.3482, 0.6335, 0.4293], ["O", 0.5162, 0.3513, 0.0055], ["O", 0.1342, 0.2468, 0.0898], ["La", 0.1631, 0.1416, 0.7422], ["Ti", 0.4284, 0.035, 0.701], ["O", 0.5376, 0.0659, 0.585], ["La", 0.3697, 0.9748, 0.9751], ["O", 0.3811, 0.4773, 0.8134], ["O", 0.3988, 0.8122, 0.3275], ["O", 0.7965, 0.5734, 0.2987], ["O", 0.2607, 0.2558, 0.5759], ["La", 0.6736, 0.1982, 0.4893], ["O", 0.9454, 0.4076, 0.7123], ["O", 0.6549, 0.1561, 0.0784], ["Ti", 0.8281, 0.8537, 0.4115], ["La", 0.032, 0.9374, 0.9599], ["O", 0.4938, 0.5662, 0.5716], ["La", 0.7194, 0.0252, 0.1993], ["La", 0.191, 0.8356, 0.6726], ["O", 0.5988, 0.3563, 0.7356], ["O", 0.5833, 0.9071, 0.0506], ["La", 0.3472, 0.1483, 0.4368], ["O", 0.681, 0.7545, 0.8416], ["O", 0.1962, 0.0602, 0.3149], ["O", 0.9772, 0.8656, 0.762], ["O", 0.6709, 0.3824, 0.2429], ["O", 0.0811, 0.7618, 0.0979], ["La", 0.6421, 0.2077, 0.8774], ["La", 0.9934, 0.0934, 0.3925], ["La", 0.1662, 0.4231, 0.2219], ["La", 0.5949, 0.5043, 0.9036], ["Ti", 0.2242, 0.1474, 0.1636], ["O", 0.2976, 0.0165, 0.6085], ["O", 0.547, 0.5998, 0.3147], ["La", 0.1792, 0.5324, 0.7639], ["O", 0.0255, 0.1325, 0.5884], ["O", 0.1573, 0.3293, 0.8094], ["La", 0.5195, 0.2537, 0.195], ["La", 0.6879, 0.5903, 0.5055], ["La", 0.5297, 0.89, 0.461], ["O", 0.3658, 0.1496, 0.0727], ["O", 0.6899, 0.5968, 0.0816], ["O", 0.9891, 0.1038, 0.8584], ["La", 0.8735, 0.6869, 0.7636], ["O", 0.2627, 0.7081, 0.8041], ["O", 0.1945, 0.4657, 0.0143], ["O", 0.7783, 0.3614, 0.8845], ["O", 0.0543, 0.6518, 0.6443], ["La", 0.4848, 0.7139, 0.7306], ["La", 0.8713, 0.3768, 0.3139], ["O", 0.4626, 0.9119, 0.7854], ["O", 0.5622, 0.0768, 0.3227], ["O", 0.3749, 0.7808, 0.5782], ["O", 0.3046, 0.2663, 0.2598], ["O", 0.2086, 0.9633, 0.8406], ["O", 0.7363, 0.5418, 0.7085], ["La", 0.9773, 0.3731, 0.9393], ["Ti", 0.0314, 0.6529, 0.4851], ["La", 0.9122, 0.6496, 0.1028], ["La", 0.3186, 0.3239, 0.9443], ["O", 0.8169, 0.1723, 0.3226], ["O", 0.0478, 0.2855, 0.3659], ["O", 0.6957, 0.8466, 0.3199], ["O", 0.334, 0.8241, 0.0954], ["O", 0.7685, 0.2131, 0.6858], ["O", 0.7149, 0.0097, 0.8518], ["O", 0.2421, 0.4958, 0.5706], ["O", 0.4038, 0.1503, 0.8069], ["O", 0.8319, 0.8537, 0.0177], ["O", 0.178, 0.0072, 0.0928], ["La", 0.512, 0.7464, 0.1562], ["La", 0.4271, 0.3863, 0.6253], ["La", 0.0819, 0.3559, 0.5533], ["Ti", 0.7827, 0.3807, 0.6972], ["O", 0.9673, 0.5859, 0.9118], ["O", 0.1482, 0.749, 0.4376], ["O", 0.7779, 0.3867, 0.5229], ["O", 0.5003, 0.2851, 0.4501], ["O", 0.8159, 0.9809, 0.4995], ["O", 0.8822, 0.7207, 0.4889], ["La", 0.1934, 0.8569, 0.2489], ["La", 0.2595, 0.6528, 0.0175], ["O", 0.943, 0.9041, 0.3096], ["La", 0.8676, 0.0369, 0.7049], ["O", 0.2746, 0.5918, 0.2304], ["Ti", 0.6979, 0.8787, 0.9339], ["Ti", 0.6632, 0.5328, 0.2261], ["O", 0.6386, 0.7687, 0.5683], ["O", 0.0336, 0.5171, 0.412], ["O", 0.9641, 0.4528, 0.1399], ["O", 0.4657, 0.6482, 0.9812]]}, "run_times": ["r²SCAN and HSE06 on the channel's crystal in our DFT code (4 atoms): 11 s on 16 vCPUs (Intel Xeon).", "melt, quench and vibrations of the glass with PET-MAD, 6 runs (91 atoms): 893 to 1,368 s each on 4 vCPUs (AMD EPYC, Intel Xeon).", "r²SCAN relaxation of the glass in our DFT code, 6 runs (91 atoms): 183 to 804 s each on 16 vCPUs (AMD EPYC, Intel Xeon).", "levels of the glass in our DFT code, once with HSE06 and twice with dielectric-dependent PBE0, 6 runs (91 atoms): 216 to 385 s each on 16 vCPUs (AMD EPYC).", "melt and quench of the insulator on the channel with PET-MAD, 10 runs (281 atoms): 567 to 2,138 s each on 16 vCPUs (AMD EPYC, Intel Xeon).", "r²SCAN relaxation of the stack in our DFT code, 10 runs (371 atoms): 647 to 1,999 s each on 16 vCPUs (AMD EPYC, Intel Xeon)."]}